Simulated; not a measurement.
{"formula": "ZnV2S4", "space_group": "Ima2", "property": "refractive index and optical absorption", "method": {"name": "r²SCAN by independent particles, moved to HSE06's gap, without excitons, local fields, phonons or spin–orbit coupling", "program": "dft", "known_error": "We have no test on magnets, and in our tests on 54 other crystals with direct gaps over 1.2 eV, it missed the refractive index measured below the gap by 3% on average."}, "notes": ["HSE06 can open a false gap in a magnetic chalcogenide, pnictide or intermetallic compound of V, Cr, Fe, Co or Ni that is really a metal, or make a real gap far too wide: in one of our tests three times the measured one.", "The onsets share the error of HSE06's gap. In our tests on 44 magnetic insulators of 3d metals, HSE06 missed the measured gap, mostly an edge of absorption, by 0.7 eV on average, and was usually too wide.", "Coordinates of k are in the reciprocal axes of the conventional cell.", "The remaining notes are on the crystal's structure and ground state.", "r²SCAN can choose the wrong magnetic order, or give one to a crystal that really has none."], "caution": "Some of these results are doubtful; see the notes after them.", "values": {"refractive_index_at_long_wavelengths": 3.17, "electronic_permittivity": 10.0, "refractive_index_at_589_nm": 2.96, "refractive_index_at_589_nm_by_polarisation": {"along a": 2.67, "along b": 3.58, "along c": 2.61}, "birefringence_at_long_wavelengths": 0.11, "birefringence_at_589_nm": 0.977, "abbe_number": null, "onset_of_direct_absorption_at_1_per_μm_eV": 1.59, "onset_above_band_gap_eV": 0.19, "onset_of_direct_absorption_at_10_per_μm_eV": 1.61, "direct_absorption_at_589_nm_per_μm": 38, "efficiency_of_an_ideal_solar_cell_0.5_μm_thick_by_direct_absorption_percent": 26.1}, "structure": {"cell": {"a": 7.16, "b": 9.755, "c": 7.188}, "sites": [["Zn", "4b", 0.25, 0.1254, 0], ["V", "4a", 0, 0, 0.4874], ["V", "4b", 0.25, 0.7281, 0.204], ["S", "4b", 0.25, 0.0124, 0.7106], ["S", "4b", 0.25, 0.5171, 0.7517], ["S", "8c", 0.0207, 0.747, 0.9612]], "relaxed_in": "r²SCAN", "starting_structure": "a calculated one from the Alexandria database"}, "ground_state": {"method": "r²SCAN", "program": "dft", "energy_above_hull_meV_per_atom": 19, "magnetic_order": "ferromagnetic"}, "notes_on_the_results": {"notes": ["Every transition is moved up by 1.06 eV, which makes the least direct gap 1.59 eV, as in HSE06. The band gap in HSE06 is 1.40 eV, and without a phonon or the flip of a spin nothing is absorbed between the two.", "The transition across r²SCAN's least direct gap, at a point near k = (0.01, 0.35, 0), is weak: its Kane energy 2|p|²/m is 0.09 eV, as a mean over polarisations (0.14 along a, 0.11 along b and 0.02 along c). That is summed over the 2 transitions within about 0.03 eV of the lowest. The first transition at that point whose mean Kane energy is 1 eV or more lies 2.66 eV higher. But absorption is strong just above that gap, so the transition across the least direct gap doesn't describe the edge.", "Up to 9 eV, the mean ε₂, smoothed by 0.1 eV, has peaks of 12 at 2.0 eV and 9.1 at 6.6 eV.", "Light of 589 nm lies above the direct gap, so the index there is the real part of a complex one, which we haven't tested and which can change fast with the wavelength. The mean index doesn't rise from 656 nm to 486, where it is 4.03 and 1.90, so it has no Abbe number.", "Sunlight (AM1.5G) offers 32.7 mA/cm² above the band gap of 1.40 eV, of which a film 500 nm thick on a mirror, with no reflection at its front, absorbs 25.8 by direct transitions. With only the radiative loss of a perfect absorber with that gap, a film's efficiency would be 26.1%. That is as uncertain as the absorption near the edge.", "The shift exceeds the gap that it corrects, so the strength of the absorption near the edge is uncertain. Where that absorption is strong, the index is uncertain too, even at long wavelengths. In a magnet one shift for all transitions is crude, and those within an ion's own shell, which colour many such crystals, are missing.", "The remaining notes are on the crystal's structure and ground state.", "Without a U, the gap in r²SCAN of a compound with moments on an open d shell can be several times too narrow."]}, "run_times": {"this_property": ["HSE06 single point with band energies, 2 runs (14 atoms, 3×3×3 k-mesh, bands at 10 k-points, spin-polarised): 71 s each on 16 vCPUs (AMD EPYC).", "PBEsol+U single point, 2 runs (14 atoms, 2×2×2 k-mesh, spin-polarised): 7 to 9 s each on 4 vCPUs (AMD EPYC).", "PBEsol+U search for the lowest filling of the orbitals (14 atoms, 2×2×2 k-mesh, spin-polarised, light settings): 2.1 min on 4 vCPUs (AMD EPYC).", "r²SCAN single point with independent-particle optics (14 atoms, 192 k-points, 48-point k-mesh for the optics, 137 bands, k·p interpolation between the k-points, spin-polarised): 44 s on 16 vCPUs (AMD EPYC).", "r²SCAN single point with independent-particle optics (14 atoms, 192 k-points, 1 k-point for the optics, 40 empty bands, spin-polarised): 48 s on 16 vCPUs (AMD EPYC).", "Together these used 72 vCPU-minutes."]}}